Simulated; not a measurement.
{"formula": "In4Se3S2", "space_group": "C2/m", "property": "electric field gradients and quadrupole couplings", "method": {"name": "r²SCAN+rVV10", "program": "dft", "known_error": "In our tests on 74 crystals, 83 quadrupole couplings of various elements lay typically 10% from the measured ones, and within 25% four times in five, though small ones can be far off."}, "notes": ["The gradients are for atoms at rest. Vzz is the tensor's principal value of largest size. A coupling is the size of eQVzz/h, for the isotope's tabulated quadrupole moment Q (Stone, IAEA, INDC(NDS)-0833, 2021). A site's number counts its element's sites in the structure's order.", "Spin–orbit coupling is left out, which can move the gradients at and beside In. In our tests it moved some heavy elements' by next to nothing, and Bi's in Bi₂Se₃ by over half."], "caution": "Some of these results are doubtful; see the notes after them.", "structure": {"cell": {"a": 13.274, "b": 3.928, "c": 9.777, "beta": 120.74}, "sites": [["In", "4i", 0.2048, 0, 0.3177], ["In", "4i", 0.3992, 0, 0.1065], ["Se", "2a", 0, 0, 0], ["Se", "4i", 0.1943, 0, 0.7908], ["S", "4i", 0.3886, 0, 0.6093]], "relaxed_in": "r²SCAN+rVV10", "starting_structure": "a calculated one from the Alexandria database"}, "values": {"sites": {"In1": {"Vzz_1e21_V_per_m2": 3.44, "asymmetry": 0.49, "Vzz_axis": "along its bonds to S and Se", "isotope": "115In", "quadrupole_coupling_size_MHz": 64.2, "highest_NQR_line_MHz": 10.5}, "In2": {"Vzz_1e21_V_per_m2": 1.27, "asymmetry": 0.05, "Vzz_axis": "along its bonds to S and Se", "isotope": "115In", "quadrupole_coupling_size_MHz": 23.6, "highest_NQR_line_MHz": 3.94}, "Se1": {"Vzz_1e21_V_per_m2": 4.36, "asymmetry": 0.71}, "Se2": {"Vzz_1e21_V_per_m2": -15.3, "asymmetry": 0.02}, "S": {"Vzz_1e21_V_per_m2": -3.4, "asymmetry": 0.92, "isotope": "33S", "quadrupole_coupling_size_MHz": 5.71, "highest_NQR_line_MHz": 3.23}}}, "ground_state": {"method": "r²SCAN+rVV10", "program": "dft", "energy_above_hull_meV_per_atom": 57, "magnetic_order": "none"}, "notes_on_the_results": {"notes": ["At In2, a coarser mesh of k-points changes the gradient by 7%.", "By Löwdin's projections, In1's p orbital along the axis of Vzz holds 0.49 electrons, and the two across it 0.51 each on average; In2's p orbital along the axis of Vzz holds 0.48 electrons, and the two across it 0.48 each on average. These counts move charge from anions to cations, so they compare only between sites with like neighbours, and to about 0.03 electron. In our tests an imbalance of under 0.2 electron followed the gradient poorly.", "At Se1, Se2 and S, a coarser mesh of k-points may change the gradient by up to a quarter, or by 0.04 × 10²¹ V/m² where it is small.", "Where the asymmetry is near 1, Vzz's sign and axis say little."]}, "run_times": {"this_property": ["r²SCAN+rVV10 single point with electric field gradients, 2 runs (9 atoms): 16 s (864 k-points) and 26 s (1,920 k-points) on 16 vCPUs (AMD EPYC).", "r²SCAN+rVV10 single point (9 atoms, 432 k-points): 17 s on 16 vCPUs (AMD EPYC).", "Together these used 16 vCPU-minutes."]}}